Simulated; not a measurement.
{"formula": "LuTaO4", "space_group": "I4_1/a", "property": "point defect", "of": {"defect": "Mg on Lu's site"}, "method": {"name": "r²SCAN supercell at one k-point, searched from several starting structures in PBEsol, corrected for its size, and set against HSE06's band edges", "program": "VASP 6.6.1, with our DFT code for the band edges and the permittivity, and pydefect 0.10.1 for the correction", "known_error": "Twenty-four acceptors' levels were 0.26 eV from measured ones on average, and mostly too deep; formation energies were 0.5 eV off for Schottky and Frenkel pairs, nearly all in halides, and a like calculation of neutral oxygen vacancies was 0.8 eV off."}, "notes": ["Charges from +1 to −1 were calculated, in a supercell of 60 atoms whose images lie 9.7 Å apart. There, at one mean-value k-point, away from Γ, VASP relaxed ten defect structures with PBEsol, and then, with r²SCAN, the best at each charge that the defect held. A relaxation stops, often at its first step in the second functional, once it is predicted to gain under 4 meV more in the first or 8 meV in the second, and that gain is counted. One that runs out of steps may have up to 50 meV left. The size correction (after Kumagai and Oba) uses a static permittivity of 16 to 25 by axis.", "This Mg has no valence electron left to give once the defect's charge is −1, so at +1 the further holes are on the host's atoms. Only the nearest neighbours are listed, so longer bonds may be left out. In such a compound of Ta, HSE06's gap may be too wide as well as too narrow, and the levels' depths err with it. The edges' error also passes into the formation energies of charged states, and of those with a shallow or localised carrier.", "The remaining notes are on the crystal's structure and ground state.", "In a wide-gap oxide of Ti, V, Nb, Ta, Mo or W, the gap in r²SCAN is typically 0 to 15% below the measured edge of absorption, by our tests."], "caution": "Some of these results are doubtful; see the notes after them.", "structure": {"origin_choice": 2, "cell": {"a": 5.134, "c": 10.794}, "sites": [["Lu", "4a", 0, 0.25, 0.125], ["Ta", "4b", 0, 0.25, 0.625], ["O", "16f", 0.1848, 0.0007, 0.2834]], "relaxed_in": "r²SCAN", "starting_structure": "a guess, made by putting other elements into another crystal's structure, and relaxing or resizing it with learned potentials"}, "values": {"host_band_gap_eV": 6.01, "stable_charges": [1, -1], "transition_levels": [{"charges": "+1/-1", "above_valence_band_eV": 1.01, "below_conduction_band_eV": 5.0}], "formation_energy_with_fermi_level_at_valence_band_top_eV": {"+1": 1.35, "-1": 3.37}, "formation_energy_with_fermi_level_in_mid_gap_eV": 0.37, "growth_for_these_energies": {"favours_the_defect": "most", "chemical_potentials_from_elements_at_0_K_eV": {"Mg": -4.99, "Lu": -8.36}, "in_equilibrium_with": ["O₂ gas at 1000 K and 1 bar", "solid Mg₄Ta₂O₉ from the Materials Project", "solid MgTa₂O₆ from the Materials Project"]}}, "ground_state": {"method": "r²SCAN", "program": "our DFT code", "energy_above_hull_meV_per_atom": 14, "magnetic_order": "none"}, "notes_on_the_results": {"notes": ["Aligned by the mean electrostatic potential, HSE06's valence-band top lies 0.73 eV below r²SCAN's, and its conduction-band bottom 0.43 eV above r²SCAN's, whose gap is 4.85 eV with the supercell's settings. These values leave out spin–orbit coupling, which narrows the ground state's gap by 0.05 eV. Unless it is said below, a deep level stays put while those edges move, so its depth changes by that edge's shift.", "The level (+1/−1) takes more than one electron at once (negative U), and there the charge 0 lies 0.30 eV higher with its hole self-trapped (and its self-interaction taken out).", "At a charge of −1, it has 8 O at 2.26 to 2.37 Å, where Lu had 8 O at 2.29 to 2.34 Å. At a charge of +1, it has 6 O at 2.08 to 2.24 Å, where Lu had 8 O at 2.29 to 2.34 Å (of which 2 O are now 2.55 to 2.81 Å away), and lies 0.4 Å off the site, and one O atom has moved 1.1 Å off its site, and two O have formed a bond of 1.49 Å.", "The following capture's numbers are only for information, and aren't settled, since one of its two states is never stable. At a charge of 0 the defect can capture an electron from the conduction-band bottom, which frees 5.30 eV. The atoms then move, by 4.8 amu^½ Å in mass-weighted distance, and give 1.25 eV to phonons, so the emission peaks at 4.05 eV. Of that relaxation, 0.36 eV is the correction for the cell's size, mostly for the ions' polarisation beyond it. The motion and its forces are only those within the cell. By the forces that set off that motion, the phonons' mean energy is 61 meV, and so the Huang–Rhys factor is 20. That makes the band 0.65 eV wide at half its height in the cold, and 0.72 eV at 300 K. The two states' parabolas cross 3.3 eV up, which is the classical barrier to capture without light. Any error in HSE06's gap passes into these energies. This capture is at the level (0/−1), 0.71 eV above the valence-band top and 5.30 eV below the conduction-band bottom. That isn't among the levels above, since the state at a charge of 0 misses being stable by 0.30 eV where it comes nearest. In that state the hole traps itself. It is shared by two O, which close from 2.65 to 2.30 Å and hold 42% and 30% of its orbital.", "With the Fermi level at the valence-band top, the formation energy is 2.66 eV at a charge of 0. By these runs that charge is never stable.", "O₂ is taken as no richer than at 1000 K and 1 bar, and all else is at 0 K. With the Fermi level less than 2.64 eV below the conduction-band bottom its energy is below zero, so it would form until it had pushed the Fermi level back.", "The remaining notes are on the crystal's structure and ground state.", "The crystal lies 14 meV per atom above another structure of this formula, one from the Materials Project in space group P2/c."]}, "run_times": {"this_property": ["Our DFT code, r²SCAN single point (12 atoms, 75 k-points): 9 s on 4 vCPUs (Intel Xeon).", "Our DFT code, HSE06 single point with band energies (12 atoms, 32 k-points, bands at 2 k-points): 15 s on 16 vCPUs (AMD EPYC).", "Our DFT code, r²SCAN single point with band energies (12 atoms, 128 k-points, bands at 4 k-points): 12 s on 4 vCPUs (Intel Xeon).", "Our DFT code, r²SCAN DFPT Γ-point phonons, permittivity and Born charges with their ground state (12 atoms, 75 k-points, further k-points of its own for the field's response): 17 s on 16 vCPUs (AMD EPYC).", "pydefect, finite-size charge corrections, 18 runs: 2 to 3 s each on 4 vCPUs, summing to 43 s.", "Its runs, timed or not, include those on the perfect crystal, and any on an element, but not those behind its hull of competing phases."]}}